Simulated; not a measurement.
{"material": "amorphous Ta₇₉La₂₁ oxide", "family": "amorphous high-κ oxides", "design": {"base": "Ta", "second": "La", "second_percent": 21, "third": null, "third_percent": 0, "fourth": null, "fourth_percent": 0, "nitrogen": 0}, "nominal_atomic_percent": {"La": 6.38, "O": 69.6, "Ta": 24.01}, "method": "One cell of this glass, which learned potentials quenched from the melt and DFT then relaxed. One cell's values scatter about the glass's. Springs kept the hot anions from pairing. So fast a quench leaves more disorder than a real glass has, and the composition may really crystallise or unmix. VASP then calculated the cells in r²SCAN+rVV10 at one k-point, without spin. A cell counts as relaxed if no force is over 0.15 eV/Å. A learned potential proposes how the ions follow a strain or a field, and directions in which it slides are pinned. That can leave one cell's modulus a fifth too high. The moduli are Voigt's averages, an upper bound. Neighbours are counted within 1.32 times the cation's usual distance to its three nearest anions, and their means are over the cations. The mean bond length averages each kind of bond's median. The formation energy is from the elements' crystals and molecules, whose runs had their own cutoff and k-meshes, with no correction. The electrons' responses are plain r²SCAN's. The spectrum is of independent electrons on a finer mesh, with the empty bands raised by HSE06's shift. Tauc's line is fitted where α is 30,000 to 200,000 per cm, and no gap is given where it ends well below the cells' lowest transitions. The index is at 633 nm, from ε∞ in a finite field, with that spectrum's dispersion.", "check_against_measurements": {"summary": "Against measurements on dense films and bulk glasses of oxides and oxynitrides, this method's mean error, and its root-mean-square error in a change, were: density 1% low and 5% (45 cases); Young's modulus 18% low and 21% (29 cases); index 1% high and 3% (34 cases); dielectric constant κ 3% low and 37% (76 cases); Tauc gap 13% low and 23% (31 cases, and 1 with no value). Over amorphous materials of all sorts, they were 1% high and 2% for 50 bond lengths, and 1% high and 13% for 53 coordination numbers. No formation energy or thermal conductivity was compared.", "properties": {"density": {"bar": "met", "least_change_taken_as_resolved": "12%"}, "Young's modulus": {"bar": "missed, with an error in a change of 21% (23% among films), against a bar of 11% and 64% for predicting no change", "least_change_taken_as_resolved": "26%"}, "refractive index": {"bar": "missed, with an error in a change of 4.1% among films, against a bar of 3.5% and 19% for predicting no change", "least_change_taken_as_resolved": "7%"}, "dielectric constant κ": {"bar": "missed, with an error in a change of 37% (45% among films), against a bar of 15% and 90% for predicting no change", "least_change_taken_as_resolved": "57%"}, "Tauc gap": {"bar": "missed, with an error in a change of 23%, against a bar of 9% and 39% for predicting no change", "least_change_taken_as_resolved": "26%"}, "mean bond length": {"bar": "missed, with an error in a change of 2.7% among films, against a bar of 2% and 22% for predicting no change", "least_change_taken_as_resolved": "4%"}, "mean coordination number": {"bar": "missed, with an error in a change of 13% (15% among films), against a bar of 10% and 69% for predicting no change", "least_change_taken_as_resolved": "17%"}}}, "atoms_in_the_cell": {"La": 7, "O": 68, "Ta": 23}, "density_g_per_cm3": 7.326, "youngs_modulus_gpa": 94.598, "mean_coordination": 6.1, "mean_bond_length_angstrom": 2.116, "formation_energy_ev_per_atom": -3.222, "static_dielectric_constant": 18.836, "refractive_index": 2.062, "tauc_gap_ev": 5.101, "bulk_modulus_gpa": 83.624, "shear_modulus_gpa": 36.066, "electronic_dielectric_constant": 4.099, "hse06_gap_between_levels_at_gamma_ev": 5.073, "failures": [], "structure_from_the_learned_potential": {"cubic_cell_side_angstrom": 11.268, "positions_angstrom": {"La": [[1.714, 4.647, 0.808], [4.35, 8.152, 8.548], [7.905, 2.406, 2.506], [6.756, 10.436, 6.888], [8.939, 3.221, 6.416], [2.522, 10.448, 0.27], [1.069, 8.477, 3.259]], "O": [[7.374, 4.696, 10.506], [2.635, 6.583, 4.392], [0.396, 0.682, 3.731], [10.32, 3.874, 8.398], [3.606, 3.295, 0.995], [6.612, 8.763, 2.166], [6.592, 7.917, 7.477], [7.495, 5.998, 2.145], [4.755, 3.541, 6.815], [6.881, 0.861, 10.076], [2.238, 8.756, 9.867], [10.495, 1.229, 8.339], [10.728, 9.009, 10.357], [2.6, 4.17, 9.686], [10.417, 0.623, 10.855], [9.647, 5.126, 4.675], [0.722, 6.177, 9.618], [8.201, 2.66, 8.666], [1.457, 3.337, 2.834], [5.892, 6.941, 0.223], [8.089, 9.962, 0.008], [9.112, 7.418, 3.488], [5.331, 0.894, 5.984], [6.495, 6.316, 4.894], [6.94, 9.066, 4.616], [9.586, 2.039, 4.464], [3.164, 1.654, 4.808], [5.339, 2.088, 3.189], [0.405, 7.394, 5.344], [7.67, 0.282, 4.03], [2.277, 9.882, 4.768], [1.955, 7.804, 7.567], [5.922, 9.926, 9.131], [8.118, 7.318, 9.856], [5.002, 7.038, 3.018], [4.362, 4.32, 4.357], [6.29, 2.739, 0.773], [4.868, 5.873, 8.879], [1.765, 0.543, 9.776], [1.347, 2.641, 7.784], [2.607, 0.318, 7.027], [0.305, 6.155, 2.4], [8.776, 5.823, 7.247], [8.744, 2.552, 11.188], [2.889, 0.894, 2.024], [4.713, 10.629, 3.861], [10.526, 7.821, 7.813], [3.21, 6.462, 0.675], [6.391, 0.129, 1.574], [6.985, 3.068, 5.083], [8.999, 8.035, 5.986], [10.607, 9.786, 4.708], [0.273, 9.833, 1.413], [8.685, 9.536, 7.99], [5.262, 3.101, 9.444], [0.27, 3.379, 10.407], [3.036, 8.842, 2.002], [0.298, 5.411, 6.813], [4.522, 9.63, 6.61], [0.362, 10.21, 7.595], [9.495, 6.395, 0.68], [9.429, 11.237, 2.217], [4.729, 9.226, 0.043], [9.535, 3.969, 2.2], [4.551, 0.557, 11.221], [2.504, 4.967, 7.366], [9.174, 11.202, 6.119], [4.046, 6.691, 6.386]], "Ta": [[4.386, 7.699, 1.269], [1.134, 0.736, 8.128], [6.397, 10.414, 3.209], [10.017, 2.405, 9.781], [1.984, 6.507, 6.254], [9.987, 10.349, 0.42], [7.617, 6.256, 0.118], [4.126, 4.299, 8.491], [10.09, 6.416, 5.913], [1.911, 1.694, 3.397], [4.658, 1.884, 1.357], [8.28, 7.595, 8.022], [6.985, 2.758, 10.159], [9.771, 0.214, 4.103], [6.254, 10.542, 10.88], [3.588, 10.855, 5.557], [5.19, 2.612, 5.169], [7.211, 7.457, 3.542], [0.622, 8.009, 9.243], [10.139, 9.618, 6.608], [0.921, 4.331, 8.564], [4.562, 6.096, 4.661], [9.762, 5.765, 2.461]]}}, "structure_relaxed_by_dft": {"cubic_cell_side_angstrom": 11.214, "positions_angstrom": {"La": [[1.683, 4.613, 0.8], [4.316, 8.102, 8.476], [7.897, 2.358, 2.444], [6.73, 10.382, 6.852], [8.941, 3.251, 6.354], [2.512, 10.406, 0.267], [1.078, 8.455, 3.222]], "O": [[7.416, 4.663, 10.459], [2.618, 6.551, 4.328], [0.389, 0.666, 3.717], [10.232, 3.881, 8.344], [3.59, 3.292, 1.022], [6.679, 8.688, 2.156], [6.551, 7.872, 7.428], [7.525, 5.921, 2.192], [4.696, 3.536, 6.763], [6.839, 0.851, 9.989], [2.252, 8.75, 9.804], [10.446, 1.215, 8.278], [10.663, 8.981, 10.285], [2.555, 4.168, 9.651], [10.381, 0.629, 10.797], [9.654, 4.982, 4.616], [0.701, 6.21, 9.491], [8.161, 2.641, 8.619], [1.427, 3.347, 2.848], [5.893, 6.864, 0.287], [8.036, 9.902, 0.001], [9.117, 7.234, 3.72], [5.305, 0.876, 5.97], [6.453, 6.223, 4.908], [6.884, 8.987, 4.609], [9.544, 2.045, 4.412], [3.152, 1.637, 4.801], [5.331, 2.042, 3.177], [0.388, 7.38, 5.269], [7.636, 0.254, 4.04], [2.246, 9.853, 4.726], [1.95, 7.81, 7.474], [5.863, 9.874, 9.053], [8.091, 7.284, 9.811], [5.031, 7.011, 3.021], [4.312, 4.248, 4.278], [6.246, 2.734, 0.758], [4.857, 5.841, 8.857], [1.795, 0.67, 9.794], [1.334, 2.657, 7.742], [2.582, 0.274, 7.021], [0.332, 6.115, 2.391], [8.711, 5.819, 7.105], [8.683, 2.478, 11.148], [2.866, 0.897, 2.018], [4.694, 10.545, 3.836], [10.46, 7.765, 7.706], [3.167, 6.435, 0.672], [6.359, 0.13, 1.552], [6.964, 3.059, 5.067], [8.916, 8.114, 5.985], [10.579, 9.761, 4.745], [0.265, 9.78, 1.403], [8.643, 9.508, 8.017], [5.213, 3.072, 9.384], [0.223, 3.421, 10.352], [3.052, 8.822, 2.015], [0.25, 5.419, 6.71], [4.505, 9.55, 6.543], [0.382, 10.076, 7.755], [9.472, 6.473, 0.754], [9.354, 11.188, 2.204], [4.718, 9.149, 0.033], [9.581, 3.897, 2.095], [4.527, 0.537, 11.157], [2.449, 4.964, 7.342], [9.148, 11.208, 6.13], [4.008, 6.609, 6.353]], "Ta": [[4.371, 7.648, 1.266], [1.155, 0.776, 8.135], [6.385, 10.338, 3.182], [9.942, 2.392, 9.717], [1.938, 6.481, 6.191], [9.921, 10.306, 0.415], [7.635, 6.233, 0.133], [4.071, 4.286, 8.449], [9.968, 6.457, 5.739], [1.887, 1.701, 3.398], [4.626, 1.859, 1.363], [8.244, 7.558, 7.973], [6.93, 2.756, 10.107], [9.718, 0.212, 4.111], [6.209, 10.492, 10.803], [3.573, 10.806, 5.523], [5.166, 2.597, 5.14], [7.164, 7.366, 3.572], [0.624, 8.075, 9.121], [10.105, 9.606, 6.649], [0.867, 4.385, 8.523], [4.516, 6.024, 4.631], [9.746, 5.669, 2.495]]}}, "run_times": ["melt and quench on the learned potential PET-MAD-S 1.6 (with VASP's single points, to correct its pressure), 6 runs (98 to 99 atoms): 5,753 to 19,646 s each on 4 vCPUs (AMD EPYC).", "r²SCAN+rVV10 relaxation in VASP, 6 runs (98 to 99 atoms): 808 to 2,446 s each on 16 vCPUs (AMD EPYC, Intel Xeon).", "r²SCAN response to a field in VASP, 4 runs (98 to 99 atoms): 2,700 to 4,158 s each on 16 vCPUs (AMD EPYC, Intel Xeon).", "r²SCAN+rVV10 force constants in VASP, 4 runs (98 to 99 atoms): 918 to 1,286 s each on 16 vCPUs (AMD EPYC).", "r²SCAN+rVV10 elastic constants in VASP, 6 runs (98 to 99 atoms): 1,095 to 2,349 s each on 16 vCPUs (AMD EPYC, Intel Xeon).", "HSE06 levels in VASP, 4 runs (98 to 99 atoms): 361 to 589 s each on 16 vCPUs (AMD EPYC).", "r²SCAN optical spectrum in VASP, 4 runs (98 to 99 atoms): 1,024 to 1,320 s each on 16 vCPUs (AMD EPYC)."]}